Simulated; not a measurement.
{"formula": "TiBr2F", "space_group": "Immm", "property": "magnetic ordering temperature, exchange couplings and magnons", "method": {"name": "r²SCAN+U+rVV10 (U = 1.4 eV on Ti) fit to collinear orders' energies, with a classical Monte Carlo", "program": "The DFT code and UppASD 6.0.2", "known_error": "On oxides and fluorides with a U it was mostly too low, and came within a quarter of the measured ordering temperature for 7 of 9 in our first test but only 1 of 11 in a second, where it gave 0.1 to 2 times the measured one, and it was far too high for a ferromagnetic iodide."}, "notes": ["The couplings are from the energies of collinear orders, with the relaxed crystal held. 16 runs were made, in cells of up to 16 atoms. The k-meshes have 36 to 60 points.", "The Curie–Weiss temperature is much rougher than an ordering temperature, and can have the wrong sign where couplings compete.", "A coupling's neighbours are the number of such pairs that an atom of its first site has, on average.", "With the same couplings, quantum spins S would have mean-field and Curie–Weiss temperatures (S + 1)/S times as large as these classical ones.", "With a U the couplings and magnons may still be too strong. Classical spins order too low, which can hide that in the temperature.", "The remaining notes are on the crystal's structure and ground state.", "In our tests on five chlorides and bromides, the gap in r²SCAN with a U was up to 1.5 eV too narrow. We have tested no fluoride, whose gap may be several eV too narrow.", "r²SCAN+U+rVV10 can choose the wrong magnetic order, or give one to a crystal that really has none.", "A U can give moments to a compound with one d electron that really has none, as it does the metal SrVO₃, and VO₂, whose ions really pair."], "caution": "Some of these results are doubtful; see the notes after them.", "values": {"neel_temperature_K": null, "mean_field_temperature_K": 32, "curie_weiss_temperature_K": -40, "model_keeps_the_order": true, "magnon_bandwidth_meV": 14, "fastest_magnon_speed_km_per_s": 7.5, "mean_spins_with_what_they_induce_μB": {"Ti": 1.0}, "chief_couplings": [{"pair": "Ti–Ti", "distance_Å": 3.7, "neighbours": 2, "spins": "opposed", "J_meV": -4.66}, {"pair": "Ti–Ti", "distance_Å": 6.96, "neighbours": 8, "spins": "half opposed", "J_meV": 0.02}, {"pair": "Ti–Ti", "distance_Å": 7.4, "neighbours": 2, "spins": "parallel", "J_meV": -0.57}]}, "structure": {"cell": {"a": 3.702, "b": 3.902, "c": 12.842}, "sites": [["Ti", "2a", 0, 0, 0], ["Br", "4j", 0.5, 0, 0.1413], ["F", "2d", 0.5, 0, 0.5]], "relaxed_in": "r²SCAN+U+rVV10 (U = 1.4 eV on Ti)", "starting_structure": "a calculated one, made by putting other elements into a structure from the Materials Project or the Crystallography Open Database and relaxing it with the learned potential PET-OMat"}, "ground_state": {"method": "r²SCAN+U+rVV10", "program": "dft", "energy_above_hull_meV_per_atom": 0, "magnetic_order": "antiferromagnetic"}, "notes_on_the_results": {"notes": ["They are fitted to E = −Σ J e·e over pairs of unit vectors, so a positive J favours parallel spins. There are 5 couplings, out to 7.4 Å, which take in those of longer bonds. Of the couplings, 2 are too small to tell from none, and taken as none. The fit misses the energies by 0.03 meV per spin, where those energies span 9.4 meV per spin.", "All of one atom's couplings add up to: Ti +8.20 meV. In such a sum each counts as positive where it favours this order. In the model, parallel spins lie 9.2 meV per spin above this order, with the structure held.", "In the model this order is stable against every small turn, so no spiral, canting or other order lies lower.", "In a classical Monte Carlo (UppASD) it orders at 0.90 K, against 32 K in mean field. Its couplings of over a twentieth of the strongest join the spins only into chains. The Monte Carlo's figure then rests on what little holds the order together, and on the shape of the sample that was simulated, so it isn't given as a value. Whether and where the real crystal orders would also depend on quantum fluctuations and on the anisotropy, which is left out.", "The magnons are from linear spin-wave theory without anisotropy. The long waves' speed in the slowest direction couldn't be settled.", "The remaining notes are on the crystal's structure and ground state.", "Learned potentials relaxed some other structures of this formula and put them higher, and DFT didn't calculate them, so one may still be lower."]}, "run_times": {"this_property": ["r²SCAN+U+rVV10 single point, 8 runs (8 atoms, spin-polarised): from 10 s (50 k-points) to 31 s (60 k-points) on 4 vCPUs (Intel Xeon), summing to 2.6 min.", "r²SCAN+U+rVV10 single point, 8 runs (16 atoms, 36 k-points, spin-polarised): 6 to 16 s each on 16 vCPUs, summing to 1.7 min.", "UppASD, classical Heisenberg Monte Carlo temperature scan with the model's ground state and spin waves (2 spins and 12 couplings per cell, supercells of some thousands of spins): 33 s on 16 vCPUs (AMD EPYC).", "Together these used 46 vCPU-minutes."]}}